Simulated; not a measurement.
{"formula": "V5W2Mo4", "space_group": "C2/m", "property": "optical response and colour of a metal", "method": {"name": "r²SCAN", "program": "dft", "known_error": "In our tests on 21 metals, its reflectance near 633 nm missed the measured one by 4 percentage points in the median, but by 19 to 28 in copper, TiN and AuAl₂, and in an earlier test by 38 in VN."}, "notes": ["The spectrum is that of independent particles, without local fields or spin–orbit coupling. The free electrons' damping isn't calculated, but taken as 0.1 eV. The transitions between bands are smeared by 0.1 eV, and their lifetimes, which would smooth peaks and dips, are left out.", "A reflectance is a flat surface's at normal incidence, and the colour is that of its mirror reflection in daylight. They and ε are means over polarisations. The film is free-standing and has that mean ε, and the sunlight is AM1.5G. The sphere is far smaller than the wavelength, and a value for a range is a mean over photon energy.", "The lowest plasmon is taken as the first energy at which ε₁ rises through zero with an ε₂ under 2, or under 5 if that zero is sharp. The strongest peak of energy loss can lie far higher. Over 8 eV ε₁ often grazes zero, so the plasmon can be many eV wide, and another zero could have counted. Its energy hasn't been tested against measurement."], "values": {"unscreened_plasma_energy_of_free_electrons_eV": 6.13, "least_unscreened_plasma_energy_over_polarisations_eV": 5.59, "polarisation_of_plasmon_and_onset": "in the direction in which the crystal conducts best", "lowest_plasmon_eV": 11.4, "interband_onset_eV": null, "reflectance_percent": {"450 nm": 56, "550 nm": 58, "633 nm": 60, "650 nm": 60}, "permittivity_at_633_nm": {"ε1": -1.7, "ε2": 27}, "interband_ε2": {"0.5 eV": 90, "0.75 eV": 47, "1 eV": 36, "1.25 eV": 34, "1.5 eV": 32, "2 eV": 26, "3 eV": 21, "5 eV": 15}, "plasmonic_quality_−ε1/ε2_at_633_nm": 0.06, "colour_CIELAB": {"L*": 81, "a*": 0, "b*": 2, "C*": 2}, "sunlight_absorbed_by_an_opaque_piece_percent": 34, "daylight_through_a_10_nm_film_percent": 16, "width_of_hyperbolic_range_eV": 0.0, "absorption_of_a_small_sphere_in_water_um2_per_um3": {"400 to 700 nm": 10, "700 to 1350 nm": 4.0}, "mean_interband_ε2_from_800_to_2500_nm": 43}, "structure": {"cell": {"a": 15.712, "b": 3.081, "c": 6.852, "beta": 105.03}, "sites": [["V", "2a", 0, 0, 0], ["V", "4i", 0.1801, 0, 0.9101], ["V", "4i", 0.4549, 0, 0.274], ["W", "4i", 0.274, 0, 0.3581], ["Mo", "4i", 0.0888, 0, 0.4527], ["Mo", "4i", 0.3656, 0, 0.8262]], "relaxed_in": "r²SCAN", "starting_structure": "a calculated one from the Alexandria database"}, "ground_state": {"method": "r²SCAN", "program": "dft", "energy_above_hull_meV_per_atom": 27, "magnetic_order": "none"}, "notes_on_the_results": {"notes": ["The free electrons' plasma energy is 6.13 eV (6.8 along b, 5.9 at 7° from c and 5.6 nearly perpendicular to the bc plane). The plasmon is given for light polarised in the direction in which the crystal conducts best. That polarisation's ε₁ first rises through zero at 2.18 eV, but with an ε₂ of 27 that is too damped to count as a plasmon. The lowest zero that is sharp, or has little loss, is the plasmon at 11.40 eV.", "Up to 8 eV, the mean ε₂ of the transitions between bands has a local peak of 26 at 4.1 eV. For light polarised in the direction in which the crystal conducts best, the ε₂ of the transitions between bands is already over 1 at 0.3 eV, the lowest energy that is looked at, so no onset is given. A clear window, in which it stays under 1 just above the plasmon, is looked for only where the plasmon lies under 5 eV.", "The absorption of a small sphere of it in water has no strong, clear peak between 0.5 and 5 eV, but rises to 28 μm² per μm³ by 5 eV. The sphere's plasmon needs ε₁ near −3.5 and a small ε₂.", "From 3.75 eV to 3.94 eV, ε₁ is negative for one polarisation and positive for another, and that is the widest of several such stretches. But to count as hyperbolic it has to be larger in size than ε₂ in both, and no such range is 0.05 eV wide. Within that stretch it comes nearest at 3.82 eV, where ε is −0.89 + 26i along b and 0.80 + 25i at 3° from a."]}, "run_times": {"this_property": ["r²SCAN single point with independent-particle optics (11 atoms, 450 k-points, 182 bands, k·p interpolation between the k-points): 1.8 min on 16 vCPUs (AMD EPYC)."]}}